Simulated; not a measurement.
{"formula": "CrVO4", "space_group": "Imma", "property": "magnetocrystalline anisotropy and orbital moments", "method": {"name": "r²SCAN with spin–orbit coupling, in the projected form, by second variation, without the spins' canting", "program": "dft", "known_error": "On insulators with first-row d³ or high-spin d⁵ ions in our tests, it missed the measured anisotropy by up to 0.35 meV per magnetic atom. On eight of those in the DFT code, second variation missed by up to 0.13 meV, which was half of that crystal's measured value, and gave the wrong sign for one with a tiny anisotropy. r²SCAN has no unique form for spins that can tilt. On 60 random magnets with small cells, in the DFT code but with older PAW data and coarser k-meshes, the spin–orbit part in its multicollinear form, which we trust less, differed from the projected form's by a median of 21%, and had the other sign for 6."}, "notes": ["Spin–orbit coupling is added to the collinear state by second variation. In r²SCAN the spin moments within atomic spheres are Cr ±2.32 μB. This calculation leaves out the U, so its moments and gap differ from the ground state's. Without spin–orbit coupling, and on a rough k-mesh, the gap is about 0.8 eV.", "The anisotropy is for 0 K, and includes the dipolar energy. We haven't tested the orbital moments against measurements.", "The remaining notes are on the crystal's structure and ground state.", "In our tests on oxides, the gap in r²SCAN with a U missed measured ones by 0.5 eV on average, and was about as often too wide as too narrow.", "r²SCAN+U can choose the wrong magnetic order, or give one to a crystal that really has none."], "caution": "Some of these results are doubtful; see the notes after them.", "values": {"anisotropy_constant_MJ_per_m3": 0.054, "anisotropy_energy_meV_per_magnetic_atom": 0.021, "easy_axis": "b", "hard_axis": "a", "direction_is_clear_of_the_known_error": false, "orbital_moments_μB": {"spins along b": {"Cr": -0.028}, "spins along c": {"Cr": -0.024}}}, "structure": {"cell": {"a": 5.984, "b": 6.102, "c": 6.65}, "sites": [["Cr", "4c", 0.25, 0.25, 0.25], ["V", "4e", 0, 0.25, 0.7022], ["O", "8h", 0, 0.0412, 0.2312], ["O", "8i", 0.2246, 0.25, 0.549]], "relaxed_in": "r²SCAN+U (U = 1 eV on Cr and 1 eV on V)", "starting_structure": "a calculated one from the Alexandria database"}, "ground_state": {"method": "r²SCAN+U", "program": "dft", "energy_above_hull_meV_per_atom": 41, "magnetic_order": "antiferromagnetic"}, "notes_on_the_results": {"notes": ["In the calculated order, spins are opposed in all of the Cr–Cr pairs at 2.99 Å. The real crystal's pattern can be another.", "The easiest direction comes out as b. Spins along c cost 0.0206 meV per magnetic atom more, and along a, the hardest, 0.0704. The barrier between the first two is K = 0.054 MJ/m³. K is less than semilocal functionals usually miss by in an insulator, so which direction is easier isn't settled.", "In meV per magnetic atom, the energy along c less that along b is made of +0.0207 from spin–orbit coupling in second variation and −0.0001 from the dipolar fields between the atoms (without a sample's shape). Half the change in each element's spin–orbit energy is Cr +0.0323, V −0.0073, O −0.0040. That splits what two elements cause together equally between them, and would add up to the first part if second order were exact.", "Orbital moments are means over a site's atoms, projected on orthogonalised (Löwdin) atomic orbitals, in second variation, and positive where parallel to the atom's spin.", "The dipolar part is summed over the spin density of the run without spin–orbit coupling. It leaves out each atom's field on itself, taking an atom to be all the points that lie nearest to it. With touching spheres as the atoms, it would be +0.0021 meV per magnetic atom, in place of −0.0001.", "In its projected form, r²SCAN sees the spin density only along the direction that is being tested, so a tilt of the spins away from that direction has no exchange field. Symmetry lets the spins cant when they lie along some of these directions. The projected form leaves out the energy of that canting, which can exceed the whole anisotropy, and reverse its sign. Second variation in the multicollinear form, which includes canting but can also give an ion a false anisotropy, above all one of spin ½, would make the whole energy along c less that along b +0.0016 meV per magnetic atom, in place of +0.0206.", "The finest k-mesh has 512 points, with a smearing of 0.05 eV. The directions are compared by their free energies at that smearing. The PAW data and the cutoff, of 594 eV, are the defaults of the DFT code.", "The remaining notes are on the crystal's structure and ground state.", "The crystal lies 41 meV per atom above another structure of this formula, a measured one (COD 1537316) in space group Cmcm."]}, "run_times": {"this_property": ["r²SCAN single point, 2 runs (24 atoms, spin-polarised): 24 s (54 k-points) and 26 s (64 k-points) on 4 vCPUs (Intel Xeon).", "NumPy and SciPy, dipolar sum over the spin density: 16 s on 4 vCPUs (Intel Xeon).", "r²SCAN single point with force-theorem magnetic anisotropy, continued from the converged state, 3 runs (24 atoms, 64 k-points, spin-polarised): from 2.2 min to 7.2 min (512-point k-mesh for the non-self-consistent bands) on 4 vCPUs (Intel Xeon), summing to 13 min.", "Together these used 57 vCPU-minutes."]}}